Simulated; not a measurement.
{"formula": "Sr3WO6", "space_group": "C2/m", "property": "Seebeck coefficient against doping and temperature", "of": {"carriers": "holes"}, "method": {"name": "Boltzmann equation at a constant relaxation time, on HSE06's bands with spin–orbit coupling, as our own script fitted them to its levels and r²SCAN's", "program": "The DFT code and BoltzTraP2 26.3.1", "known_error": "In our only tests with gaps over 1 eV in r²SCAN, on three oxides and TiCoSb, whose gaps reach 2.2 eV, it fell short of all 14 measured coefficients, typically by a third."}, "notes": ["BoltzTraP2 interpolated the bands from 178 k-points that symmetry leaves distinct, and misses further points near the edges by about 1 meV.", "Each mass is that of one parabolic band with as many holes and the same conductivity or Seebeck coefficient.", "The values without an axis are for grains of all orientations side by side. In so low a symmetry the axes are the conductivity's principal ones, which are found anew at each doping and temperature.", "While one sign of carrier conducts, the coefficient depends on how the relaxation time changes with energy, and not on its length. The second set of values has scattering in proportion to the density of states, which in doped crystals missed measurements by more, nearly always falling short, and sometimes had the wrong sign.", "Doping only moves the Fermi level in the static crystal's bands, which is crude at 10²¹ per cm³. Phonon drag and polarons are left out, and whether the crystal can be so doped or so heated isn't calculated.", "The remaining notes are on the crystal's structure and ground state.", "In a wide-gap oxide of Ti, V, Nb, Ta, Mo or W, the gap in r²SCAN is typically 0 to 15% below the measured edge of absorption, by our tests."], "caution": "Some of these results are doubtful; see the notes after them.", "structure": {"cell": {"a": 10.099, "b": 5.902, "c": 5.984, "beta": 123.55}, "sites": [["Sr", "2a", 0, 0, 0], ["Sr", "4i", 0.2445, 0, 0.7233], ["W", "2d", 0, 0.5, 0.5], ["O", "4i", 0.2878, 0, 0.1789], ["O", "8j", 0.0637, 0.2712, 0.3479]], "relaxed_in": "r²SCAN", "starting_structure": "a calculated one from the Alexandria database"}, "values": {"net_doping_per_cm3": [1e+18, 1e+19, 1e+20, 1e+21], "seebeck_coefficient_microvolt_per_K": {"300 K": [650, 453, 266, 141], "600 K": [802, 604, 408, 226], "900 K": [861, 663, 465, 272]}, "seebeck_coefficient_with_scattering_by_density_of_states_microvolt_per_K": {"300 K": [559, 362, 171, 12], "600 K": [683, 485, 289, 108], "900 K": [762, 564, 366, 178]}, "seebeck_coefficient_by_axis_microvolt_per_K": {"best conducting": {"300 K": [657, 460, 274, 147], "600 K": [803, 605, 409, 225], "900 K": [856, 658, 460, 266]}, "second": {"300 K": [638, 440, 250, 122], "600 K": [791, 593, 398, 221], "900 K": [859, 661, 463, 271]}, "third": {"300 K": [655, 458, 273, 152], "600 K": [811, 613, 417, 234], "900 K": [872, 673, 476, 282]}}, "conductivity_over_relaxation_time_1e18_per_ohm_m_s": {"300 K": [0.0098, 0.098, 0.95, 7.4], "600 K": [0.0059, 0.059, 0.58, 5.1], "900 K": [0.0042, 0.042, 0.42, 4.0]}, "conductivity_over_relaxation_time_by_axis_1e18_per_ohm_m_s": {"best conducting": {"300 K": [0.012, 0.12, 1.2, 10], "600 K": [0.0078, 0.078, 0.77, 6.9], "900 K": [0.0055, 0.055, 0.55, 5.2]}, "second": {"300 K": [0.0097, 0.097, 0.93, 6.3], "600 K": [0.0052, 0.051, 0.5, 4.3], "900 K": [0.0036, 0.036, 0.36, 3.4]}, "third": {"300 K": [0.0073, 0.073, 0.7, 5.8], "600 K": [0.0047, 0.047, 0.46, 4.2], "900 K": [0.0035, 0.035, 0.35, 3.3]}}, "fermi_level_below_the_valence_band_top_eV": {"300 K": [-0.13, -0.06, 0.0, 0.08], "600 K": [-0.34, -0.22, -0.1, 0.03], "900 K": [-0.59, -0.41, -0.23, -0.04]}, "conductivity_mass_in_electron_masses": {"300 K": [2.9, 2.9, 3.0, 3.8], "600 K": [4.8, 4.8, 4.9, 5.5], "900 K": [6.7, 6.7, 6.7, 7.1]}, "seebeck_mass_in_electron_masses": {"300 K": [3.4, 3.4, 3.6, 5.6], "600 K": [5.4, 5.5, 5.5, 6.0], "900 K": [5.8, 5.8, 5.8, 5.8]}, "highest_power_factor_over_relaxation_time_1e10_W_per_m_K2_s": {"300 K": 15, "600 K": 26, "900 K": 29}, "doping_at_that_power_factor_per_cm3": {"300 K": 1e+21, "600 K": 1e+21, "900 K": 1e+21}, "seebeck_coefficient_at_that_power_factor_microvolt_per_K": {"300 K": 141, "600 K": 226, "900 K": 272}, "gap_of_these_bands_eV": 4.41}, "ground_state": {"method": "r²SCAN", "program": "dft", "energy_above_hull_meV_per_atom": 25, "magnetic_order": "none"}, "notes_on_the_results": {"notes": ["The bands are r²SCAN's, corrected by a fit to HSE06's own levels at 58 k-points. Near the edges the fit misses a point that is left out of it by about 4 meV, on average.", "The bands have a gap of 4.41 eV, against a gap of 3.36 eV in r²SCAN with spin–orbit coupling.", "Within 0.3 eV of their top, the valence bands have maxima at the zone-boundary point k = (0, 0, 0.5) (one valley), at the zone-boundary point k = (0.5, 0.5, 0) (2 valleys, 0.10 eV lower), at a point near k = (0.33, 0, −0.54) (one valley, 0.17 eV lower) and at the zone-boundary point k = (1, 0, −0.5) (one valley, 0.19 eV lower). Here k is in the reciprocal axes of the conventional cell. Valleys with a barrier of under 15 meV between them count as one.", "The highest power factor is sought among the dopings of 10¹⁷ to 10²¹ per cm³ that give the coefficient the carriers' own sign, and leave the Fermi level within 0.5 eV of the gap. At 300, 600 and 900 K it is still rising at one of those limits.", "The remaining notes are on the crystal's structure and ground state.", "The crystal lies 25 meV per atom above another structure of this formula, one from the Materials Project in space group P1."]}, "run_times": {"this_property": ["r²SCAN+SOC single point with band energies, 3 runs (10 atoms, 4×4×4 k-mesh): from 7 s (bands at 10 k-points) to 21 s (bands at 130 k-points) on 16 vCPUs (AMD EPYC), summing to 45 s.", "Gaussian-process model of a hybrid's correction to the bands, 3 runs: 1 to 2 s each on 4 vCPUs (AMD EPYC), summing to 5 s.", "HSE06+SOC single point with band energies, 2 runs (10 atoms, 3×3×3 k-mesh, light settings): 41 s (bands at 20 k-points) and 58 s (bands at 28 k-points) on 16 vCPUs (AMD EPYC).", "BoltzTraP2, band interpolation and Boltzmann transport (10 atoms, 12 bands, 178 irreducible k-points): 10 s on 4 vCPUs (AMD EPYC).", "BoltzTraP2, band interpolation and search for valleys (10 atoms, 12 bands, 178 irreducible k-points): 3 s on 4 vCPUs (AMD EPYC).", "Together these used 40 vCPU-minutes."]}}